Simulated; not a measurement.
{"formula": "Be3P2", "space_group": "P4_2/nmc", "property": "spin–orbit splittings at the band edges", "method": {"name": "r²SCAN with spin–orbit coupling", "program": "dft", "known_error": "In our tests on 11 semiconductors with no atom heavier than tellurium, r²SCAN's split-off energies were typically 5% under the measured ones (in Carrier and Wei, arXiv:cond-mat/0403409), while its gaps are usually too narrow, and its spin splittings have had only one test against measurement (Sakano et al., arXiv:1205.3005)."}, "notes": ["The bands, and so the gap, were made self-consistent with spin–orbit coupling, with no atom moved.", "The crystal has an inversion, which with time reversal keeps every level twofold, so no band's spins are split.", "The remaining notes are on the crystal's structure and ground state.", "The gap in r²SCAN is typically 20 to 30% too narrow, by our tests."], "caution": "The crystal's structure or ground state is in some doubt; see the notes after the results.", "structure": {"origin_choice": 2, "cell": {"a": 7.184, "c": 10.239}, "sites": [["Be", "8g", 0.25, 0.0096, 0.1302], ["Be", "8g", 0.25, 0.5013, 0.3806], ["Be", "8g", 0.25, 0.5103, 0.8704], ["P", "4c", 0.75, 0.25, 0.5022], ["P", "4d", 0.25, 0.25, 0.4948], ["P", "8f", -0.0001, 1.0001, 0.25]], "relaxed_in": "r²SCAN", "starting_structure": "a guess, made by putting other elements into another crystal's structure, and relaxing or resizing it with learned potentials"}, "values": {"r²SCAN_gap_without_the_coupling_eV": 1.13, "r²SCAN_gap_with_the_coupling_eV": 1.11, "valence_top_at": "Γ", "conduction_bottom_at": "Γ", "valence_split_off_energy_eV": 0.061, "valence_spin_splitting_meV": 0, "valence_spin_splitting_coefficient_α_eV_Å": 0, "conduction_spin_splitting_meV": 0, "conduction_spin_splitting_coefficient_α_eV_Å": 0}, "ground_state": {"method": "r²SCAN", "program": "dft", "energy_above_hull_meV_per_atom": 0, "magnetic_order": "none"}, "notes_on_the_results": {"notes": ["Without the coupling, the valence edge at Γ has three levels within 48 meV. With it, the second pair of levels there lies 22 meV lower than the first, and the third 87 meV lower. That fits one threefold level which the crystal field has split, with a split-off energy of 61 meV, though the levels' orbitals weren't examined.", "Without the coupling, the conduction edge at Γ has three levels within 113 meV. With it, the second pair of levels there lies 87 meV higher than the first, and the third 113 meV higher. The closest fit to one threefold level has a split-off energy of under 1 meV. That doesn't count as a value, since unrelated levels can fit so small an energy by chance.", "The remaining notes are on the crystal's structure and ground state.", "Learned potentials relaxed some other structures of this formula and put them higher, and DFT didn't calculate them, so one may still be lower."]}, "run_times": {"this_property": ["r²SCAN+SOC single point with band energies (40 atoms, 36 k-points, with a search for the band edges over many further k-points): 25 s on 16 vCPUs (Intel Xeon)."]}}